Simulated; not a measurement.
{"title": "On bare CuO(111), ZrCl₄ converts the oxide: one Cu atom leaves with Cl ligands, and the rest of the reagent stays", "sort": "conversion", "process": "A model of a step in thermal atomic layer etching. Materials and reagents are varied systematically, so this pair needn't be a known or workable etch.", "surface": "bare CuO(111). The reacting atom is one of the top Cu atoms, chosen for its low coordination. It starts with 3 O as neighbours.", "notation": "Each energy is that of its equation's right side less the left, so it's negative where energy is released. What isn't in square brackets is a gas.", "series": [{"series": "On oxides, ZrCl₄ converts the oxide: a metal atom leaves with Cl ligands, and the rest of the reagent stays", "what_changes": "the surface", "here": "bare CuO(111)"}, {"series": "On bare CuO(111), a reagent converts the oxide: one Cu atom leaves with Cl ligands, and the rest of the reagent stays", "what_changes": "the reagent", "here": "ZrCl₄"}, {"series": "On bare CuO(111), MCl₄ converts the oxide: one Cu atom leaves with Cl ligands, and the rest of the reagent stays", "what_changes": "the central atom M", "here": "Zr"}], "method": {"slab": "The slab was cut from the crystal, at r²SCAN+rVV10's lattice, as a stoichiometric and nonpolar one whose ending the learned potential PET-MAD chose. Both its sides were relaxed in r²SCAN+rVV10 before its lowest atoms were held. Its ions start in high spin, in an antiferromagnetic order. The searches for lower electronic states keep that order, and no Hubbard U is used. For this record DFT relaxed all but the 32 held atoms of the slab's 128 (Cu₆₄O₆₄), in a periodic cell of 11.49 by 12.90 Å at 111° (1.39 nm²) that is 27.5 Å high.", "dft": "Plane-wave PAW DFT in our DFT code, with a cutoff of 570 eV (around which the plane waves fade out), a 2×2 mesh of k-points shifted from Γ by 0.5 and 0.5 of a step, Gaussian smearing of 0.02 eV and a dipole correction. Each gas is one molecule in a box, at the same cutoff. Structures were converged on r²SCAN+rVV10's own forces, to 0.03 eV/Å unless a doubt says otherwise, by our optimiser, in which a learned potential only chooses the next point. Each energy is then a single point with a search for lower electronic states, magnetic ones included. The values in HSE06-D3(BJ), rev-vdW-DF2 and RPBE are such single points on r²SCAN+rVV10's structures, and not those methods' own minima or saddles. RPBE has no dispersion term, so can put a state that dispersion binds, as it does a large adsorbed molecule, far too high.", "search": "Each changed surface was searched with the potential PET-MAD-S 1.6, learned from r²SCAN without spin, with D3(BJ) added, in 432 relaxations from random starts, short hot dynamics, ligands placed anew and hops of anions. The lowest forms were then annealed and ranked again by a second learned potential, for further starts. Only forms in which every ligand is whole and bonded to some metal atom or the new centre, and no other metal atom has moved by over 1.6 Å, were counted. Those counts include a deeper search, from new starts and with more moves of anions, for the surface with 1 Zr in place of its Cu atom, and 2 Cl adsorbed. Molecules' shapes and spins were searched with the learned potential OrbMol-v2. DFT relaxed the lowest one or few of each, and its own lowest is given. A lower form may exist."}, "known_errors": ["This sort of step hasn't been checked against measurements on surfaces.", "A search with twice the effort and another seed led DFT to a form of one of the changed surfaces over 0.1 eV lower in 11 of 46 repeated cases (by up to 1.33 eV). Those repeats were made without any deeper search. On halides, slabs with 1.5 to 2.1 times the atoms changed 12 cases' energies by 0.076 eV on average (2.1% of their mean size), and by at most 0.22. VASP, on the same structures and where it found the same total moments, changed 26 cases' energies by 0.035 eV on average (1.3% of their mean size), and by at most 0.18. A finer k-mesh changed 24 cases' energies by 0.007 eV on average (0.2% of their mean size), and by at most 0.08.", "With two or more ligands on the atom, one search alone can miss a far lower form. ", "Molecules and crystals passed our check of the changes between like cases, against measured or tabulated enthalpies, which include the vibrations that these energies lack. r²SCAN+rVV10's mean errors, with their shares of the enthalpies' mean size, were 0.17 eV (5%) for 19 sublimations of halides, 0.10 eV (9%) for 13 gaseous dimers and adducts, 0.31 eV (33%) for 9 gas reactions that each exchange two to four F for Cl (half of it from InF₃ alone) and 0.33 eV (35%) for 4 reactions that form gaseous acetylacetonates. In the first two groups its values mostly lie above the enthalpies. On r²SCAN+rVV10's structures the four shares were 4, 8, 50 and 52% in HSE06-D3(BJ); 11, 10, 39 and 46% in rev-vdW-DF2; 43, 42, 41 and 53% in RPBE; 4, 5, 35 and 24% in ωB97M-V.", "Energies are electronic ones, extrapolated to no smearing, with no zero-point, thermal or entropy terms and no spin–orbit coupling. They hold for this slab and coverage, and the slab's size wasn't varied for this case.", "These are differences between minima. No barrier was calculated, nor any decomposition of the ligands, and each gas is the one written molecule, though some would condense or form larger ones.", "A conversion counts from the free reagent and the bare surface, so it includes the binding of all that stays. The merely adsorbed reagent may lie far lower, so a negative value doesn't show that the oxide is etched."], "doubts": ["r²SCAN+rVV10 makes CuO's cell 10% shorter along a and 14% longer along b than measured (Crystallography Open Database, 7212242), and the slab has that lattice."], "values": [{"quantity": "energy of the conversion", "definition": "[the starting surface] + ZrCl₄ → [the surface with 1 Zr in place of its Cu atom, and 2 Cl adsorbed] + CuCl₂", "eV": {"r²SCAN+rVV10": -1.45, "HSE06-D3(BJ)": -1.92, "rev-vdW-DF2": -0.85, "RPBE": -0.25}, "agreement": "The 3 methods with dispersion agree on the sign, and span 1.07 eV, or 74% of r²SCAN+rVV10's value. RPBE, without dispersion, has the same sign as r²SCAN+rVV10."}], "notes": ["In 1 of the slabs the program warned of a lower magnetic state than the order that is kept.", "In RPBE and rev-vdW-DF2 a slab has next to no gap where r²SCAN+rVV10 gives it one, so those values are less sure.", "rev-vdW-DF2's values are less sure, since the program warned of the starting surface, the surface with 1 Zr in place of its Cu atom, and 2 Cl adsorbed and CuCl₂ (changed order, unconfirmed state, lower energy magnetic state, fractionally occupied shell).", "In rev-vdW-DF2 the atoms' moments differ much from r²SCAN+rVV10's in the starting surface and the surface with 1 Zr in place of its Cu atom, and 2 Cl adsorbed.", "RPBE's values are less sure, since the program warned of the starting surface, the surface with 1 Zr in place of its Cu atom, and 2 Cl adsorbed and CuCl₂ (changed order, lower energy magnetic state, unconfirmed state, changed orbitals).", "In RPBE the atoms' moments differ much from r²SCAN+rVV10's in the starting surface and the surface with 1 Zr in place of its Cu atom, and 2 Cl adsorbed."], "states": {"about": "All of these are r²SCAN+rVV10's, unless a key names another method. An atom's number is its place in the cell, and a bonded neighbour is any atom within about 1.3 times the sum of the covalent radii. Atoms' moments are Hirshfeld's. A slab's gap and edges are those of the whole thin slab at its k-points, surface states and underside included, so they aren't the material's own. Those points omit Γ, so they can overstate even the slab's gap, and serve only to compare states. Where a molecule has no bound empty level, its LUMO is a state of its box. The dipole is the whole cell's, and is positive where its positive end is on top. Numbers differ from state to state. Positions are those of the reacting atom, its ligands and their bonded neighbours, or of the atoms around a vacancy, with the vacuum along +z.", "each": [{"state": "the starting surface", "formula": "Cu₆₄O₆₄", "bonded_neighbours_Å": {"Cu60": "O120 1.81, O112 1.90, O100 1.93"}, "bonds_that_tie_it_to_the_surface_Å": {"Cu60": [1.81, 1.9, 1.93]}, "bader_charges_e": {"Cu60": 0.99}, "moments_muB": {"cell": 0.0, "Cu60": 0.51, "sizes on the other Cu": "0.51 to 0.57"}, "gap_eV": {"r²SCAN+rVV10": 0.4, "HSE06-D3(BJ)": 2.13}, "band_edges_from_the_vacuum_eV": {"r²SCAN+rVV10": {"highest_filled": -5.41, "lowest_empty": -5.01}, "HSE06-D3(BJ)": {"highest_filled": -6.24, "lowest_empty": -4.11}}, "dipole_e_Å": 0.0, "positions_Å": "Cu60 -0.82 9.62 13.59; O100 -0.86 9.41 11.67; O112 -0.52 11.47 13.26; O120 -1.07 7.91 14.11"}, {"state": "ZrCl₄", "formula": "ZrCl₄", "bonded_neighbours_Å": {"Zr1": "Cl5 2.32, Cl2 2.32, Cl4 2.32, Cl3 2.32"}, "bader_charges_e": {"Zr1": 2.35, "Cl5": -0.59}}, {"state": "the surface with 1 Zr in place of its Cu atom, and 2 Cl adsorbed", "formula": "Cu₆₃ZrO₆₄Cl₂", "other_starts_relaxed_by_dft_lie_higher_by_eV": [0.44, 0.53], "bonded_neighbours_Å": {"Zr128": "O119 1.97, O99 2.12, O111 2.16, O118 2.19, Cl129 2.56, Cl130 2.60"}, "bonds_that_tie_it_to_the_surface_Å": {"Zr128": [1.97, 2.12, 2.16, 2.19]}, "ligands'_bonds_to_metal_atoms_Å": ["Cl: Cl129–Cu45 2.36, Cl129–Zr128 2.56", "Cl: Cl130–Cu61 2.31, Cl130–Zr128 2.60"], "bader_charges_e": {"Zr128": 2.53, "Cl129": -0.62, "Cl130": -0.61, "sum over the ligands": -1.23}, "moments_muB": {"cell": -1.0, "Zr128": 0.0, "sizes on the other Cu": "0.47 to 0.58"}, "gap_eV": {"r²SCAN+rVV10": 0.34, "HSE06-D3(BJ)": 2.03}, "band_edges_from_the_vacuum_eV": {"r²SCAN+rVV10": {"highest_filled": -5.72, "lowest_empty": -5.37}, "HSE06-D3(BJ)": {"highest_filled": -6.61, "lowest_empty": -4.58}}, "dipole_e_Å": -0.27, "positions_Å": "Cu45 -3.60 9.68 13.68; Cu61 2.27 9.75 13.64; O99 -0.70 9.38 11.94; O111 -0.41 11.50 13.31; O118 1.27 8.08 13.86; O119 -1.37 7.75 14.13; Zr128 -0.41 9.46 14.04; Cl129 -2.32 10.15 15.60; Cl130 1.40 10.34 15.69"}, {"state": "CuCl₂", "formula": "CuCl₂", "bonded_neighbours_Å": {"Cu1": "Cl2 2.03, Cl3 2.03"}, "bader_charges_e": {"Cu1": 0.87, "Cl2": -0.43, "Cl3": -0.43}, "moments_muB": {"molecule": 1.0, "Cu1": 0.49, "Cl2": 0.26, "Cl3": 0.26}, "homo_lumo_gap_eV": {"r²SCAN+rVV10": 0.42, "HSE06-D3(BJ)": 2.12}, "positions_Å": "Cu1 8.01 8.00 8.50; Cl2 8.11 8.08 6.47; Cl3 7.90 7.93 10.53"}]}, "run_times": ["r²SCAN+rVV10 relaxation in our DFT code, with the learned potential PET-MAD choosing the steps, 4 runs (128 to 130 atoms): 198 to 1,639 s each on 32 vCPUs (AMD EPYC, Intel Xeon, Intel Xeon 6975P-C).", "r²SCAN+rVV10 single point in our DFT code, with a search for lower electronic states, 4 runs (128 to 130 atoms): 433 to 790 s each on 32 vCPUs (AMD EPYC, Intel Xeon).", "search for low forms with the learned potential PET-MAD and D3(BJ), 4 runs (129 to 130 atoms): 1,254 to 3,234 s each on 16 vCPUs (AMD EPYC, Intel Xeon).", "search for low forms with the learned potential PET-MAD and D3(BJ) (128 atoms): 2,122 s on 32 vCPUs (AMD EPYC).", "rev-vdW-DF2 single point in our DFT code, with a search for lower electronic states, 2 runs (128 to 130 atoms): 1,757 to 5,323 s each on 32 vCPUs (AMD EPYC).", "RPBE single point in our DFT code, with a search for lower electronic states, 2 runs (128 to 130 atoms): 2,203 to 2,411 s each on 32 vCPUs (AMD EPYC).", "HSE06-D3(BJ) single point in our DFT code, with a search for lower electronic states, 2 runs (128 to 130 atoms): 50 to 51 s each on one H100.", "search for a molecule's low forms with the learned potential OrbMol-v2, 2 runs (3 to 5 atoms): 11 s each on 8 vCPUs (AMD EPYC, Intel Xeon).", "r²SCAN+rVV10 relaxation of a molecule in our DFT code, with the learned potential OrbMol-v2 choosing the steps, 2 runs (3 to 5 atoms): 17 to 60 s each on 16 vCPUs (AMD EPYC).", "r²SCAN+rVV10 single point of a molecule in our DFT code, with a search for lower electronic states, 2 runs (3 to 5 atoms): 36 to 78 s each on 8 vCPUs (AMD EPYC).", "rev-vdW-DF2 single point of a molecule in our DFT code, with a search for lower electronic states, 2 runs (3 to 5 atoms): 20 to 66 s each on 8 vCPUs (AMD EPYC).", "RPBE single point of a molecule in our DFT code, with a search for lower electronic states, 2 runs (3 to 5 atoms): 10 to 74 s each on 8 vCPUs (AMD EPYC).", "HSE06-D3(BJ) single point of a molecule in our DFT code, with a search for lower electronic states, 2 runs (3 to 5 atoms): 12 to 17 s each on one H200.", "ωB97M-V single point of a molecule in our DFT code, with a search for lower electronic states (5 atoms): 21 s on one H100.", "anneals by molecular dynamics, and relaxations with a learned potential, and not DFT (130 atoms): 100 s on one shared H100.", "ωB97M-V single point of a molecule in our DFT code, with a search for lower electronic states (3 atoms): 19 s on one H200."]}